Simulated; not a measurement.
{"material": "amorphous Si₅₂Y₁₉Ti₁₅Al₁₄ oxide", "family": "silicate glasses and oxynitrides", "design": {"base": "Si", "second": "Y", "second_percent": 19, "third": "Ti", "third_percent": 15, "fourth": "Al", "fourth_percent": 14, "nitrogen": 0}, "nominal_atomic_percent": {"Al": 4.94, "O": 64.73, "Si": 18.34, "Ti": 5.29, "Y": 6.7}, "method": "One cell of this glass, which learned potentials quenched from the melt and DFT then relaxed. One cell's values scatter about the glass's. Springs kept the hot anions from pairing. So fast a quench leaves more disorder than a real glass has, and the composition may really crystallise or unmix. VASP then calculated the cells in r²SCAN+rVV10 at one k-point, without spin. A cell counts as relaxed if no force is over 0.15 eV/Å. A learned potential proposes how the ions follow a strain or a field, and directions in which it slides are pinned. That can leave one cell's modulus a fifth too high. The moduli are Voigt's averages, an upper bound. Neighbours are counted within 1.32 times the cation's usual distance to its three nearest anions, and their means are over the cations. The mean bond length averages each kind of bond's median. The formation energy is from the elements' crystals and molecules, whose runs had their own cutoff and k-meshes, with no correction. The electrons' responses are plain r²SCAN's. The spectrum is of independent electrons on a finer mesh, with the empty bands raised by HSE06's shift. Tauc's line is fitted where α is 30,000 to 200,000 per cm, and no gap is given where it ends well below the cells' lowest transitions. The index is at 633 nm, from ε∞ in a finite field, with that spectrum's dispersion.", "check_against_measurements": {"summary": "Against measurements on dense films and bulk glasses of oxides and oxynitrides, this method's mean error, and its root-mean-square error in a change, were: density 1% low and 5% (45 cases); Young's modulus 18% low and 21% (29 cases); index 1% high and 3% (34 cases); dielectric constant κ 3% low and 37% (76 cases); Tauc gap 13% low and 23% (31 cases, and 1 with no value). Over amorphous materials of all sorts, they were 1% high and 2% for 50 bond lengths, and 1% high and 13% for 53 coordination numbers. No formation energy or thermal conductivity was compared.", "properties": {"density": {"bar": "met", "least_change_taken_as_resolved": "12%"}, "Young's modulus": {"bar": "missed, with an error in a change of 21% (23% among films), against a bar of 11% and 64% for predicting no change", "least_change_taken_as_resolved": "26%"}, "refractive index": {"bar": "missed, with an error in a change of 4.1% among films, against a bar of 3.5% and 19% for predicting no change", "least_change_taken_as_resolved": "7%"}, "dielectric constant κ": {"bar": "missed, with an error in a change of 37% (45% among films), against a bar of 15% and 90% for predicting no change", "least_change_taken_as_resolved": "45%"}, "Tauc gap": {"bar": "missed, with an error in a change of 23%, against a bar of 9% and 39% for predicting no change", "least_change_taken_as_resolved": "26%"}, "mean bond length": {"bar": "missed, with an error in a change of 2.7% among films, against a bar of 2% and 22% for predicting no change", "least_change_taken_as_resolved": "4%"}, "mean coordination number": {"bar": "missed, with an error in a change of 13% (15% among films), against a bar of 10% and 69% for predicting no change", "least_change_taken_as_resolved": "17%"}}}, "atoms_in_the_cell": {"Al": 5, "O": 64, "Si": 18, "Ti": 5, "Y": 7}, "density_g_per_cm3": 3.232, "youngs_modulus_gpa": 85.436, "mean_coordination": 4.686, "mean_bond_length_angstrom": 1.887, "formation_energy_ev_per_atom": -3.218, "static_dielectric_constant": 8.759, "refractive_index": 1.722, "bulk_modulus_gpa": 66.437, "shear_modulus_gpa": 33.226, "electronic_dielectric_constant": 2.9, "hse06_gap_between_levels_at_gamma_ev": 4.708, "failures": [], "structure_from_the_learned_potential": {"cubic_cell_side_angstrom": 10.909, "positions_angstrom": {"Al": [[8.868, 0.035, 10.541], [5.948, 10.129, 0.318], [1.662, 9.026, 1.319], [5.663, 10.214, 8.173], [2.145, 6.992, 8.206]], "O": [[5.104, 10.216, 4.502], [0.632, 2.244, 2.359], [4.651, 9.876, 6.82], [1.145, 10.623, 1.661], [3.034, 8.834, 0.285], [8.916, 9.868, 1.08], [1.219, 7.908, 5.024], [2.482, 5.989, 6.801], [4.769, 10.128, 9.733], [2.181, 10.25, 9.109], [5.542, 3.849, 5.654], [6.729, 1.303, 3.531], [7.637, 3.501, 9.745], [10.09, 0.29, 3.23], [2.785, 3.182, 5.433], [6.937, 6.222, 9.757], [0.354, 0.667, 7.534], [8.926, 1.187, 9.036], [4.113, 3.19, 7.683], [5.766, 7.45, 3.535], [2.476, 5.674, 1.084], [10.776, 5.032, 3.429], [10.458, 9.751, 5.376], [3.11, 5.673, 4.338], [8.149, 5.894, 2.974], [6.544, 0.802, 8.06], [6.743, 8.831, 7.864], [6.271, 2.917, 1.183], [10.12, 1.134, 0.417], [3.463, 7.967, 8.734], [9.297, 5.302, 9.294], [10.09, 3.601, 7.514], [9.128, 7.783, 7.548], [2.707, 0.563, 6.754], [2.956, 4.191, 9.875], [6.566, 8.625, 10.743], [2.629, 10.273, 4.719], [9.044, 3.438, 1.838], [7.236, 6.144, 5.427], [5.034, 6.279, 6.413], [1.354, 6.143, 9.558], [10.051, 8.33, 2.76], [2.498, 8.317, 2.79], [10.792, 2.693, 5.237], [7.469, 9.733, 3.961], [8.411, 1.922, 6.439], [4.658, 2.188, 9.997], [7.023, 4.815, 7.638], [5.657, 4.93, 3.097], [0.485, 4.201, 0.191], [8.544, 10.375, 7.035], [4.687, 1.44, 5.603], [3.717, 7.983, 5.202], [2.145, 1.94, 9.0], [8.622, 4.074, 5.104], [10.492, 6.021, 5.888], [8.753, 7.281, 0.485], [7.085, 0.512, 10.788], [0.215, 8.277, 0.457], [5.608, 10.306, 1.973], [6.233, 6.518, 1.277], [8.991, 9.426, 9.462], [9.009, 7.805, 4.948], [0.718, 7.912, 7.754]], "Si": [[2.454, 8.679, 4.375], [6.221, 10.726, 3.398], [9.667, 8.478, 1.211], [7.121, 7.195, 0.112], [8.106, 0.911, 7.647], [7.728, 4.995, 9.078], [3.576, 6.414, 5.69], [3.485, 2.863, 9.132], [10.897, 0.812, 1.852], [3.328, 9.254, 9.683], [3.995, 10.873, 5.691], [9.482, 3.104, 6.123], [6.264, 5.168, 6.275], [8.345, 9.099, 8.009], [6.584, 6.227, 2.87], [1.845, 5.046, 10.681], [4.221, 2.91, 6.075], [1.822, 0.582, 8.132]], "Ti": [[10.618, 7.899, 6.132], [9.059, 5.932, 4.635], [10.687, 3.85, 2.032], [6.401, 2.281, 10.549], [9.344, 9.582, 3.916]], "Y": [[6.148, 8.383, 5.473], [10.263, 7.266, 9.424], [7.202, 3.28, 3.151], [0.746, 0.706, 5.387], [10.012, 3.061, 9.57], [3.883, 6.429, 2.417], [1.204, 4.607, 5.18]]}}, "structure_relaxed_by_dft": {"cubic_cell_side_angstrom": 10.908, "positions_angstrom": {"Al": [[8.864, 0.031, 10.554], [5.93, 10.13, 0.312], [1.665, 9.027, 1.322], [5.659, 10.205, 8.18], [2.145, 6.995, 8.193]], "O": [[5.101, 10.216, 4.5], [0.618, 2.259, 2.367], [4.663, 9.865, 6.818], [1.148, 10.628, 1.658], [3.037, 8.814, 0.289], [8.917, 9.864, 1.098], [1.206, 7.918, 5.021], [2.484, 5.989, 6.792], [4.758, 10.13, 9.734], [2.165, 10.247, 9.13], [5.549, 3.845, 5.646], [6.725, 1.304, 3.518], [7.634, 3.504, 9.736], [10.097, 0.285, 3.24], [2.788, 3.186, 5.432], [6.927, 6.219, 9.761], [0.348, 0.671, 7.535], [8.917, 1.189, 9.046], [4.126, 3.195, 7.682], [5.775, 7.46, 3.548], [2.471, 5.674, 1.088], [10.765, 5.03, 3.432], [10.447, 9.757, 5.387], [3.112, 5.678, 4.323], [8.163, 5.916, 2.969], [6.538, 0.796, 8.063], [6.744, 8.825, 7.885], [6.284, 2.91, 1.166], [10.107, 1.133, 0.429], [3.46, 7.974, 8.722], [9.298, 5.313, 9.302], [10.076, 3.605, 7.523], [9.128, 7.777, 7.56], [2.711, 0.537, 6.767], [2.973, 4.195, 9.87], [6.57, 8.636, 10.733], [2.629, 10.278, 4.715], [9.047, 3.452, 1.813], [7.248, 6.139, 5.416], [5.041, 6.276, 6.398], [1.364, 6.151, 9.552], [10.045, 8.311, 2.776], [2.489, 8.321, 2.79], [10.794, 2.691, 5.249], [7.464, 9.736, 3.955], [8.408, 1.916, 6.44], [4.669, 2.169, 9.988], [7.034, 4.823, 7.63], [5.673, 4.934, 3.097], [0.497, 4.192, 0.173], [8.537, 10.367, 7.04], [4.683, 1.436, 5.61], [3.714, 7.985, 5.201], [2.155, 1.939, 8.993], [8.623, 4.073, 5.101], [10.49, 6.023, 5.877], [8.748, 7.281, 0.489], [7.084, 0.496, 10.788], [0.218, 8.277, 0.469], [5.592, 10.295, 1.969], [6.229, 6.537, 1.284], [9.004, 9.435, 9.471], [8.994, 7.816, 4.97], [0.72, 7.915, 7.747]], "Si": [[2.449, 8.682, 4.378], [6.213, 10.722, 3.391], [9.667, 8.471, 1.221], [7.117, 7.202, 0.111], [8.102, 0.909, 7.652], [7.729, 5.0, 9.075], [3.581, 6.413, 5.681], [3.497, 2.86, 9.131], [10.898, 0.818, 1.861], [3.324, 9.252, 9.687], [3.995, 10.866, 5.696], [9.476, 3.102, 6.126], [6.272, 5.165, 6.265], [8.345, 9.094, 8.025], [6.592, 6.239, 2.875], [1.854, 5.047, 10.671], [4.227, 2.911, 6.074], [1.817, 0.575, 8.14]], "Ti": [[10.605, 7.902, 6.133], [9.058, 5.929, 4.636], [10.693, 3.868, 2.021], [6.414, 2.267, 10.529], [9.341, 9.576, 3.922]], "Y": [[6.163, 8.395, 5.478], [10.277, 7.268, 9.428], [7.205, 3.279, 3.127], [0.739, 0.703, 5.391], [10.008, 3.064, 9.58], [3.882, 6.441, 2.407], [1.207, 4.603, 5.172]]}}, "run_times": ["melt and quench on the learned potential PET-MAD-S 1.6 (with VASP's single points, to correct its pressure), 6 runs (97 to 102 atoms): 8,826 to 9,874 s each on 4 vCPUs (AMD EPYC).", "r²SCAN+rVV10 relaxation in VASP, 6 runs (97 to 102 atoms): 362 to 1,295 s each on 16 vCPUs (AMD EPYC, Intel Xeon).", "r²SCAN response to a field in VASP, 4 runs (99 to 102 atoms): 1,465 to 2,212 s each on 16 vCPUs (AMD EPYC).", "r²SCAN response to a field in VASP (again, by damped steps, as the Born charges had missed their sum rule), 2 runs (99 to 102 atoms): 2,750 to 3,376 s each on 16 vCPUs (AMD EPYC).", "r²SCAN+rVV10 force constants in VASP, 4 runs (99 to 102 atoms): 496 to 1,151 s each on 16 vCPUs (AMD EPYC, Intel Xeon).", "r²SCAN+rVV10 elastic constants in VASP, 6 runs (97 to 102 atoms): 909 to 2,696 s each on 16 vCPUs (AMD EPYC, Intel Xeon).", "HSE06 levels in VASP, 4 runs (99 to 102 atoms): 145 to 274 s each on 16 vCPUs (AMD EPYC, Intel Xeon).", "r²SCAN optical spectrum in VASP, 4 runs (99 to 102 atoms): 454 to 753 s each on 16 vCPUs (AMD EPYC, Intel Xeon)."]}